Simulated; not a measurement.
{"formula": "TiTe", "space_group": "P6_3/mmc", "property": "surface energy and work function", "of": {"face": "(1 0 -1 2)", "termination": "Te, with 2 Ti at 0.40 Å beneath it as cut"}, "method": {"name": "r²SCAN on a slab", "program": "dft", "known_error": "In our r²SCAN tests on four faces of Fe and Ni, work functions were 0.25 to 1.0 eV too low, and Fe's mean surface energy matched measurement; other magnets' are untested."}, "notes": ["The slab was started in the crystal's magnetic order, and no other was tried at the face.", "The surface stress is rough: in our test on one face of a metal, it went from 0.8 to 1.9 N/m with the mesh and the thickness.", "The moments are sizes, for each element's outermost atoms, however deep those lie. Each is within a sphere whose radius is about 0.4 of its atom's shortest bond, so a change in that bond at the face changes the value by that alone.", "The cut breaks 15.8 Ti–Te (2.85 to 2.86 Å) and 5.3 Ti–Ti (3.47 Å) bonds per nm², for the two new faces together.", "The slab is bare and stoichiometric. A learned potential (PET-OMat) chose its cut and starting positions, from which r²SCAN relaxed it, with its middle held. A reconstruction may have been missed, and no other thickness was tried.", "The values leave out spin–orbit coupling.", "The remaining notes are on the crystal's structure and ground state.", "A real form can lie above another if it is made at high pressure or temperature. DFT can also misrank two forms, as r²SCAN puts rutile above anatase, and hcp Co above bcc."], "caution": "Some of these results are doubtful; see the notes after them.", "structure": {"cell": {"a": 3.929, "c": 6.933}, "sites": [["Ti", "2a", 0, 0, 0], ["Te", "2c", "1/3", "2/3", 0.25]], "relaxed_in": "r²SCAN", "starting_structure": "a measured one from the Crystallography Open Database", "slab": {"atoms": 24, "thickness_A": 14.6, "surface_cell": {"a": 3.91, "b": 9.74, "gamma": 90.0}}}, "values": {"surface_energy_J_per_m2": null, "work_function_eV": 3.97, "tensile_surface_stress_averaged_over_directions_N_per_m": 1.6, "outer_atoms_move_out_from_slab_middle_A": {"Te": 0.16}, "moment_within_spheres_of_topmost_atoms_μB": {"Ti": 1.27}, "their_moment_within_spheres_in_the_crystal_μB": {"Ti": 1.33}}, "ground_state": {"method": "r²SCAN", "program": "dft", "energy_above_hull_meV_per_atom": 57, "magnetic_order": "antiferromagnetic", "kind_of_order_is_decided_in_this_method": false}, "notes_on_the_results": {"notes": ["Relaxed in a learned potential, the crystal would itself distort in this face's cell. That may have lowered the surface energy by up to 0.20 J/m², so it isn't given as a value. The slab's free planes may have distorted too, so its other values are less sure.", "The remaining notes are on the crystal's structure and ground state.", "Its volume ends 13% larger and its cell's c ends 8% longer than in the measured structure from which it began, which is beyond the usual error.", "Another structure of this formula, one built by analogy with a form of ZrTe, in space group Pnma, lies 15 meV per atom below the crystal.", "The magnetic order is undecided, since the states that were compared may fill their orbitals differently. Only some starts reach its moments, and DFT often gives such a metal moments that the real one lacks, so this one's may not be real.", "In its magnetic order, a distortion strains the crystal by up to 0.6%, which is averaged out in the structure that is given."]}, "run_times": {"this_property": ["The learned potential PET-OMat, first guess at the structure, which DFT may not use (8 atoms): 8 s on 4 vCPUs (Intel Xeon).", "The learned potential PET-OMat, screening and relaxations of candidate slabs, 4 runs (at most 96 atoms): from 32 s (1 face) to 5.0 min (13 faces) on 16 vCPUs, summing to 8.4 min.", "r²SCAN relaxation in a fixed cell, 3 runs (spin-polarised, cell with vacuum): from 4.0 min (16 atoms, 60 k-points, 5 steps) to 24 min (32 atoms, 25 k-points, 6 steps) on 16 vCPUs (AMD EPYC), summing to 52 min.", "r²SCAN single point, 6 runs (spin-polarised): from 43 s (8 atoms, 1,120 k-points) to 19 min (32 atoms, 49 k-points, cell with vacuum) on 16 vCPUs, summing to 33 min.", "Together these used 25 vCPU-hours.", "These runs were for 3 cuts of its faces together."]}}